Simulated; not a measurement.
{"series": "TiF4* + SiI3* → TiF3* + SiFI3*, on the clean faces of conductors", "what_changes": "the face", "about": "These values are gathered from the members' own records, and the series may have further members that aren't given here. A pair of members is compared in the methods that have both. The methods disagree on it if two put it in opposite orders, each by more than any stated margin, and it's otherwise too close to tell if one is within that margin. Signs are counted likewise. A percentage is null where the mean size is within the margin. Agreement between methods doesn't show that they're right.", "quantities": [{"quantity": "the reaction's energy, in eV"}, {"quantity": "the barrier, as the rise from the reactants to the highest of them, the top and the products, in eV", "methods_and_checks": ["Plane-wave PAW DFT. rev-vdW-DF2 made the structures and vibrations, from starts that learned potentials proposed, and r²SCAN+rVV10, optB88-vdW and RPBE are single points on those structures. optB88-vdW is close kin to rev-vdW-DF2, so their agreement shows little, and RPBE has no dispersion, so it binds large fragments too weakly. A star marks what is adsorbed. Each fragment is alone in its cell on a clean face, where a film that grows is crowded and rough. Energies are electronic, with no zero-point energy unless they say so. Against 15 barriers of small molecules on Ru, Rh, Ir and NiAl, derived from measurements (three are those of functionals that match molecular beams, one of them RPBE), the mean absolute error was 0.41 eV (46% of the mean size) in rev-vdW-DF2, 0.50 (55%) in r²SCAN+rVV10, 0.35 (39%) in optB88-vdW and 0.16 (18%) in RPBE. On average rev-vdW-DF2 put the 7 from the gas 0.56 eV (77%) too low, the 5 splittings on the surface 0.29 eV (31%) too low and the 3 recombinations 0.28 eV (22%) too high. In rev-vdW-DF2, 29 differences between them of over 0.2 eV (0.87 on average) were 58% off, and 86% had the right sign. So rev-vdW-DF2 missed our pass mark (0.2 eV and 25%, with differences under 50% off and 85% right in sign). RPBE met it. Trends between faces are barely tested. No measured case had a halogen, a precursor or a large ligand, or was on Mo or a silicide. In all 26 whole reactions that were checked against tabulated enthalpies (of metal halides, carbonyls and RuO₄), all four methods put the way from the gaseous precursor to the film too far uphill, by a mean 1.6 to 1.9 eV a molecule (47% to 57% of the mean size). Their spread doesn't show this error, and how it's shared among the steps is unknown."], "members": [{"member": "C49-TiSi₂(021)", "note": "Further bonds part past its top. TiF4* is taken as it lands from the gas, with no full bond from its Ti to the slab. A form with one may be much lower, and may be the one in which it lands on another face. SiFI3* is taken as it lands from the gas, with no full bond from its Si to the slab. A form with one may be much lower, and may be the one in which it lands on another face. SiI3* moves an atom of the slab by 1.19 Å, so it doesn't simply lie on the face as that was cut. TiF3* moves an atom of the slab by 1.23 Å, so it doesn't simply lie on the face as that was cut.", "r²SCAN+rVV10": 0.5, "optB88-vdW": 0.49, "RPBE": 0.46}, {"member": "C54-TiSi₂(111)", "note": "Further bonds part past its top. TiF4* is taken as it lands from the gas, with no full bond from its Ti to the slab. A form with one may be much lower, and may be the one in which it lands on another face. SiFI3* is taken as it lands from the gas, with no full bond from its Si to the slab. A form with one may be much lower, and may be the one in which it lands on another face.", "rev-vdW-DF2": 0.88, "r²SCAN+rVV10": 0.82, "optB88-vdW": 0.77, "RPBE": 1.56}, {"member": "C54-TiSi₂(131)", "note": "On the lowest proposed path DFT couldn't converge this step's saddle, so the barrier is only an estimate, which may be too high or too low. ", "rev-vdW-DF2": 1.53, "r²SCAN+rVV10": 1.61, "optB88-vdW": 1.48, "RPBE": 1.76}, {"member": "Ti₅Si₃(0001)", "note": "SiFI3* is taken as it lands from the gas, with no full bond from its Si to the slab. A form with one may be much lower, and may be the one in which it lands on another face. TiF4* has no spin in r²SCAN+rVV10, which would make the slab a stronger magnet. Its energy includes rev-vdW-DF2's change with spin less the clean slab's, of -0.03 eV. TiF4* had the program's warning on its electronic state: unconfirmed state. SiI3* has no spin in r²SCAN+rVV10, which would make the slab a stronger magnet. Its energy includes rev-vdW-DF2's change with spin less the clean slab's, of -0.01 eV. SiI3* had the program's warning on its electronic state: unconfirmed state. TiF3* has no spin in r²SCAN+rVV10, which would make the slab a stronger magnet. Its energy includes rev-vdW-DF2's change with spin less the clean slab's, of -0.01 eV. TiF3* had the program's warning on its electronic state: unconfirmed state. SiFI3* has no spin in r²SCAN+rVV10, which would make the slab a stronger magnet. Its energy includes rev-vdW-DF2's change with spin less the clean slab's, of 0.00 eV. The top has no spin in r²SCAN+rVV10, which would make the slab a stronger magnet. Its energy includes rev-vdW-DF2's change with spin less the clean slab's, of -0.03 eV. The top had the program's warning on its electronic state: changed order, unconfirmed state.", "rev-vdW-DF2": 1.87, "r²SCAN+rVV10": 2.0, "optB88-vdW": 1.84, "RPBE": 1.62}]}]}